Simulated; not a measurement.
{"formula": "Rb2Co2PtS4", "space_group": "Fmmm", "property": "effective masses", "method": {"name": "r²SCAN without spin–orbit coupling or phonons, as the bare bands' conductivity masses, averaged over each edge's carriers at 300 K", "program": "The DFT code and BoltzTraP2 26.3.1", "known_error": "We have no test on magnets or on bands as narrow as its holes', whose masses depend strongly on the functional, and whose real carriers often hop as small polarons."}, "notes": ["A carrier's mass is the harmonic mean over directions.", "The distance to the next band is the least at one k-point, among the states within 0.1 eV of the edge.", "The moments are held in their order, which a real crystal may have lost at 300 K. Another order, even of nearly the same energy, can halve or double a heavy mass.", "The remaining notes are on the crystal's structure and ground state.", "r²SCAN's large moments can open a gap in a chalcogenide or pnictide of Fe, Co or Ni that is really a metal, as FeSe is, though a real gap may also be over twice as wide.", "r²SCAN can choose the wrong magnetic order, or give one to a crystal that really has none."], "caution": "Some of these results are doubtful; see the notes after them.", "structure": {"cell": {"a": 5.932, "b": 10.254, "c": 13.794}, "sites": [["Rb", "8i", 0, 0, 0.3384], ["Co", "8e", 0.25, 0.25, 0], ["Pt", "4a", 0, 0, 0], ["S", "16m", 0, 0.1758, 0.1087]], "relaxed_in": "r²SCAN", "starting_structure": "a calculated one from the Open Quantum Materials Database"}, "values": {"electron_mass_mₑ": 1.6, "electron_masses_by_direction_mₑ": {"along a": 0.99, "along c": 1.4, "along b": 5.2}, "electron_density_of_states_mass_mₑ": 1.8, "effective_density_of_conduction_states_at_300_K_per_cm3": 5.8e+19, "distance_to_the_next_conduction_band_of_its_spin_eV": 0.16, "hole_mass_mₑ": 6.2, "hole_masses_by_direction_mₑ": {"along b": 3.5, "along a": 9.3, "along c": 12}, "hole_density_of_states_mass_mₑ": 6.1, "effective_density_of_valence_states_at_300_K_per_cm3": 3.7e+20, "distance_to_the_next_valence_band_of_its_spin_eV": 0.02}, "ground_state": {"method": "r²SCAN", "program": "dft", "energy_above_hull_meV_per_atom": 46, "magnetic_order": "antiferromagnetic"}, "notes_on_the_results": {"notes": ["The gap of these bands, 0.71 eV, is well under HSE06's, 2.09, but HSE06 can overstate the gaps of such compounds, so either may be the nearer.", "The magnetic cell is twice as large as the crystal's primitive cell. That folds the bands, so the next band can be the same one, brought from another wavevector.", "The remaining notes are on the crystal's structure and ground state.", "Against the structure on which the magnetic orders were first compared, the lowest one's relaxation strains the crystal by up to 2.3%."]}, "run_times": {"this_property": ["r²SCAN single point with band energies, 6 runs (18 atoms, 120 k-points, spin-polarised): from 30 s (bands at 27 k-points) to 2.5 min (bands at 255 k-points) on 16 vCPUs (Intel Xeon), summing to 8.8 min.", "BoltzTraP2, band interpolation and Boltzmann transport (18 atoms, 14 bands, 442 irreducible k-points): 11 s on 4 vCPUs (AMD EPYC).", "Together these used 2.4 vCPU-hours."]}}